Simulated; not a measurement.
{"formula": "MgPt2In", "space_group": "P4/mmm", "property": "plasma frequency and Fermi velocity", "method": {"name": "r²SCAN", "program": "The DFT code and BoltzTraP2 26.3.1", "known_error": "In our tests on 28 metals, its plasma frequencies missed the measured ones by 13% in the median and were mostly too high, most of all in the magnets Fe and FeSn, at 1.7 and 2.6 times the measured."}, "notes": ["BoltzTraP2 interpolated the bands from 693 irreducible k-points. The sums over the Fermi surface are at 300 K, without spin–orbit coupling. The plasma frequency is Drude's, unscreened. All electrons are taken to have one mean free path λ, which isn't calculated. Correlations that make electrons heavier are left out."], "caution": "The crystal's structure or ground state is in some doubt; see the notes after the results.", "values": {"plasma_frequency_eV": 7.24, "rms_fermi_velocity_1e5_m_per_s": 12.2, "resistivity_times_mean_free_path_1e-16_ohm_m2": 12.1, "lowest_plasma_frequency_eV": 6.11, "highest_plasma_frequency_eV": 9.09, "resistivity_times_mean_free_path_along_best_axis_1e-16_ohm_m2": 7.6, "resistivity_times_mean_free_path_along_worst_axis_1e-16_ohm_m2": 17.1}, "structure": {"cell": {"a": 4.185, "c": 3.77}, "sites": [["Mg", "1a", 0, 0, 0], ["Pt", "2e", 0, 0.5, 0.5], ["In", "1c", 0.5, 0.5, 0]], "relaxed_in": "r²SCAN", "starting_structure": "a calculated one from the Alexandria database"}, "ground_state": {"method": "r²SCAN", "program": "dft", "energy_above_hull_meV_per_atom": 20, "magnetic_order": "none"}, "notes_on_the_results": {"notes": ["The plasma frequency is 6.11 eV in the ab plane and 9.09 along c, with a root mean square of 7.24. On their own k-mesh, these sums have 0.22 states per eV and atom at the Fermi level.", "The resistivity times λ is 17.1 × 10⁻¹⁶ Ω m² in the ab plane and 7.60 along c, with a harmonic mean of 12.1.", "The remaining notes are on the crystal's structure and ground state.", "The crystal's relaxation began in space group Cmmm with 4 atoms in the primitive cell, and ended within 0.03 Å of the higher symmetry of space group P4/mmm.", "Learned potentials relaxed some other structures of this formula and put them higher, and DFT didn't calculate them, so one may still be lower."]}, "run_times": {"this_property": ["r²SCAN single point with band energies, 5 runs (4 atoms, 686 k-points): from 12 s (bands at 115 k-points) to 15 s (bands at 693 k-points) on 4 vCPUs (AMD EPYC), summing to 69 s.", "BoltzTraP2, band interpolation and Boltzmann transport, 3 runs (4 atoms, 3 bands): from 7 s (115 irreducible k-points) to 11 s (693 irreducible k-points) on 4 vCPUs (Intel Xeon), summing to 25 s.", "Together these used 6.3 vCPU-minutes."]}}